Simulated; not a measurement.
{"formula": "InGeIrO6", "space_group": "P-31c", "property": "dielectric response", "method": {"name": "PBEsol+U (U = 2.5 eV on Ir) perturbation theory, at 0 K, in its magnetic order", "program": "dft", "known_error": "In our tests of PBEsol on magnetic insulators, nearly all with a U, the electronic permittivity was typically 17% above the measured one (17 crystals, whose mean errors ran from 5 to 40%), and the static one typically 15% off, mostly too high, and at worst by about 43% (19, many measured at room temperature), but no tested crystal had a moment on a 4d or 5d metal."}, "notes": ["The remaining notes are on the crystal's structure and ground state.", "With spin–orbit coupling a gap in r²SCAN is usually too narrow, so it needn't be nearer the real one than the gap without.", "The magnetic orders were compared without spin–orbit coupling, which is strong on Ir, and can change which is lowest.", "r²SCAN can choose the wrong magnetic order, or give one to a crystal that really has none."], "caution": "Some of these results are doubtful; see the notes after them.", "values": {"static_permittivity": null, "electronic_permittivity": null, "ionic_permittivity": null, "refractive_index": null, "principal_refractive_indices": null, "birefringence": null, "reflectance_below_the_gap": null, "electronic_polarisability_Å3_per_formula_unit": null, "static_permittivity_tensor": null, "electronic_permittivity_tensor": null, "born_charges_e": null, "infrared_active_frequencies_cm-1": null, "permittivity_that_each_adds": null, "other_optical_frequencies_cm-1": null, "highest_polar_longitudinal_frequency_cm-1": null}, "structure": {"cell": {"a": 5.054, "c": 9.058}, "sites": [["In", "2b", 0, 0, 0], ["Ge", "2c", "1/3", "2/3", 0.25], ["Ir", "2d", "2/3", "1/3", 0.25], ["O", "12i", 0.0095, 0.3615, 0.1367]], "relaxed_in": "r²SCAN", "starting_structure": "a calculated one from the Alexandria database"}, "ground_state": {"method": "r²SCAN", "program": "dft", "energy_above_hull_meV_per_atom": 37, "magnetic_order": "antiferromagnetic"}, "notes_on_the_results": {"notes": ["In r²SCAN the gap is under 0.3 eV, so the crystal was relaxed again in PBEsol+U, with a U of 2.5 eV on Ir. These results are for that crystal, and the structure that is given is the one from which it began. The new cell is the same size, and its gap on the k-mesh is 0.24 eV.", "The numbers that follow are only as calculated, and are too unsure to count as results. In PBEsol+U the least direct gap is only 0.23 eV, under our limit of 0.3 eV, below which the response to a field may not be converged.", "The k-mesh may be coarse for the vibrations. It wasn't refined further, since a small error in their forces would change the static permittivity by under 4%.", "Electronic permittivity ε∞, with the ions held: 135.63 in the plane of a and b and 10.96 along c, with a mean of 94.07. Well below the gap and above the vibrations, the mean gives a refractive index of 9.699, and the birefringence is 8.336, with the lower index for a field along c. The least direct gap is only 0.23 eV in PBEsol+U, whose gaps are usually too narrow, so the electronic permittivity and the figures that grow with it may be too large. In our tests r²SCAN's ε∞ was 7% above measurement in GaAs, but 29% in Cu₂O, whose band edge has d states.", "Born charges in e, as means over directions: In +1.05 (principal values −0.86, −0.86 and +4.89), Ge +6.23 (principal values +1.56, +8.57 and +8.57), Ir −12.50 (principal values −20.42, −20.42 and +3.32), O +0.87 (principal values −5.05, −1.84 and +9.50).", "Static permittivity, with the ions free and the cell held: 311 in the plane of a and b and 18.8 along c, with a mean of 213. Of the 119 that the ions add to the mean permittivity, 41.3 comes from the vibration at 266 cm⁻¹ (kinetic energy 84% O), 25.5 from that at 228 cm⁻¹ (67% O, 17% Ge and 16% Ir) and 22.6 from that at 407 cm⁻¹ (95% O). The lowest vibration that adds 0.1 or more is at 135 cm⁻¹ (92% In), and adds 11.8. The polar vibrations' mean frequency, weighted by what each adds and taken over inverse squares, is 239 cm⁻¹.", "Optical vibrations at Γ, without the longitudinal shift, run from 93 to 701 cm⁻¹, and number 51. The lowest optical vibration's kinetic energy is 55% Ir, 23% O and 22% Ge, and the highest one's 100% O. With the field that a long polar wave brings, the polar vibrations reach 659 cm⁻¹ at most, so the highest frequency is still the 701 of one that isn't polar.", "Spin–orbit coupling closes the gap in r²SCAN, so these values, which leave it out, may be far off.", "The remaining notes are on the crystal's structure and ground state.", "Without a U, the gap in r²SCAN of a compound with moments on an open d shell can be several times too narrow.", "By the formula's charges, its Ir has four 5d electrons, and in an octahedron spin–orbit coupling usually leaves such an ion with no moment (J = 0). So the real crystal may well have no moments on Ir, and no order of them. In our tests K₂OsBr₆ and Ba₂YIrO₆ kept their moments even with the coupling, though both are really non-magnetic (Warzanowski et al., doi:10.1103/PhysRevB.108.125120, 2023; and Hammerath et al., arXiv:1707.06027, 2017)."]}, "run_times": {"this_property": ["PBEsol+U single point, 11 runs (18 atoms, spin-polarised): from 5 s (32 k-points, light settings) to 27 s (48 k-points) on 4 vCPUs (Intel Xeon), summing to 2.5 min.", "PBEsol+U search for the lowest filling of the orbitals, 2 runs (18 atoms, 18 k-points, spin-polarised, light settings): 7 to 14 s each on 4 vCPUs (Intel Xeon).", "PBEsol+U relaxation (18 atoms, 144 k-points, spin-polarised, 6 steps): 27 s on 16 vCPUs (Intel Xeon).", "PBEsol+U single point with band energies, 4 runs (18 atoms, 256 k-points, spin-polarised): from 17 s (bands at 30 k-points) to 19 s (bands at 46 k-points) on 16 vCPUs (Intel Xeon), summing to 71 s.", "PBEsol+U DFPT Γ-point phonons, permittivity and Born charges with their ground state (18 atoms, 256 k-points, 676-point k-mesh for the density and further k-points of its own for the field's response, spin-polarised): 3.7 min on 32 vCPUs (AMD EPYC).", "Together these used 2.6 vCPU-hours."]}}